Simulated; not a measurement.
{"formula": "CaLaMnFeO6", "space_group": "Pc", "property": "magnetic ordering temperature, exchange couplings and magnons", "method": {"name": "r²SCAN+U (U = 1.7 eV on Mn and 2.5 eV on Fe) fit to collinear orders' energies, with a classical Monte Carlo", "program": "The DFT code and UppASD 6.0.2", "known_error": "On oxides and fluorides with a U it was mostly too low, and came within a quarter of the measured ordering temperature for 7 of 9 in our first test but only 1 of 11 in a second, where it gave 0.1 to 2 times the measured one, and it was far too high for a ferromagnetic iodide."}, "notes": ["The couplings are from the energies of collinear orders, with the relaxed crystal held. 23 runs were made, in cells of up to 40 atoms. The k-meshes have 24 to 36 points.", "The Curie–Weiss temperature is much rougher than an ordering temperature, and can have the wrong sign where couplings compete.", "A coupling's neighbours are the number of such pairs that an atom of its first site has, on average.", "With a U the couplings and magnons may still be too strong. Classical spins order too low, which can hide that in the temperature.", "The remaining notes are on the crystal's structure and ground state.", "In our tests on oxides, the gap in r²SCAN with a U missed measured ones by 0.5 eV on average, and was about as often too wide as too narrow.", "r²SCAN+U can choose the wrong magnetic order, or give one to a crystal that really has none."], "caution": "Some of these results are doubtful; see the notes after them.", "values": {"curie_temperature_K": 171, "mean_field_temperature_K": 262, "curie_weiss_temperature_K": 208, "model_keeps_the_order": true, "magnon_bandwidth_meV": 82, "spin_wave_stiffness_meV_Å2": 60, "exchange_stiffness_pJ_per_m": 1.7, "mean_spins_with_what_they_induce_μB": {"Mn": 3.0, "Fe": 5.0}, "chief_couplings": [{"pair": "Mn–Fe", "distance_Å": 3.84, "neighbours": 1, "J_meV": 15.8}, {"pair": "Mn–Fe", "distance_Å": 3.84, "neighbours": 1, "J_meV": 15.7}, {"pair": "Mn–Fe", "distance_Å": 3.84, "neighbours": 1, "J_meV": 13.5}, {"pair": "Mn–Fe", "distance_Å": 3.84, "neighbours": 1, "J_meV": 10.8}, {"pair": "Mn–Fe", "distance_Å": 3.84, "neighbours": 1, "J_meV": 10.7}, {"pair": "Mn–Fe", "distance_Å": 3.84, "neighbours": 1, "J_meV": 10.4}, {"pair": "Fe–Fe", "distance_Å": 5.43, "neighbours": 2, "J_meV": -9.6}]}, "structure": {"cell": {"a": 5.427, "b": 5.438, "c": 9.385, "beta": 125.24}, "sites": [["Ca", "2a", 0, 0.2145, 0], ["La", "2a", 0.4877, 0.273, 0.4997], ["Mn", "2a", 0.2423, 0.2502, 0.7503], ["Fe", "2a", 0.7414, 0.2509, 0.2491], ["O", "2a", 0.0023, 0.4616, 0.7877], ["O", "2a", 0.0575, 0.0228, 0.2826], ["O", "2a", 0.4146, 0.472, 0.2118], ["O", "2a", 0.4812, 0.0319, 0.7174], ["O", "2a", 0.5588, 0.2595, 0.9944], ["O", "2a", 0.9363, 0.2359, 0.5051]], "relaxed_in": "r²SCAN+U (U = 1.7 eV on Mn and 2.5 eV on Fe)", "starting_structure": "a calculated one from the Materials Project"}, "ground_state": {"method": "r²SCAN+U", "program": "dft", "energy_above_hull_meV_per_atom": 0, "magnetic_order": "ferromagnetic"}, "notes_on_the_results": {"notes": ["They are fitted to E = −Σ J e·e over pairs of unit vectors, so a positive J favours parallel spins. There are 16 couplings, out to 5.4 Å, which take in those of longer bonds. Of the couplings, 9 are too small to tell from none, and taken as none. The fit has no separate term for 2 bonds within that reach, the shortest at 5.44 Å, so their couplings are either missing or taken in by others. The fit misses the energies by 3.4 meV per spin, where those energies span 85 meV per spin. With only 7 of the couplings it misses by 4.3, so the others may be standing in for something else, and the results are rough.", "All of one atom's couplings add up to: Mn +76.9, Fe +57.6 meV.", "In the model this order is stable against every small turn, so no spiral, canting or other order lies lower.", "The magnons are from linear spin-wave theory without anisotropy. Their stiffness is the geometric mean of three principal values that run from 27 to 94 meV Å².", "With the same couplings, quantum spins that all had one S would have mean-field and Curie–Weiss temperatures (S + 1)/S times as large as these classical ones. But the model's moments differ in size, and if the real spins do too, no such factor holds.", "The remaining notes are on the crystal's structure and ground state.", "The gap depends on the magnetic order: on the k-points of the final runs in r²SCAN+U, an order with opposed spins at +18.5 meV per Mn or Fe atom has a gap about 0.4 eV wider than the given order's."]}, "run_times": {"this_property": ["r²SCAN+U single point, 2 runs (20 atoms, 36 k-points, spin-polarised): 25 to 26 s each on 4 vCPUs (AMD EPYC).", "r²SCAN+U single point, 21 runs (spin-polarised): from 12 s (20 atoms, 36 k-points) to 36 s (40 atoms, 24 k-points) on 16 vCPUs (AMD EPYC), summing to 7.6 min.", "UppASD, classical Heisenberg Monte Carlo temperature scan with the model's ground state and spin waves (4 spins and 14 couplings per cell, supercells of some thousands of spins): 16 s on 16 vCPUs (Intel Xeon).", "Together these used 2.1 vCPU-hours."]}}